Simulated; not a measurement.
{"formula": "MnRuZn2", "space_group": "I4/mmm", "property": "magnetic moments under pressure", "method": {"name": "r²SCAN, from cells of slightly less and more volume with the shape and atoms relaxed, at 0 K", "program": "dft", "known_error": "In our tests of r²SCAN on three strongly magnetic metals, the net moment's fall with pressure was within 12% of the measured one in two of them, but three times too small in YFe₂, and in 29 crystals whose d ln m/d ln V was 1 or more, another meta-GGA found no magnetic order in half, and typically differed by a factor of two in the rest."}, "notes": ["The remaining notes are on the crystal's structure and ground state.", "r²SCAN can give a metal moments that are too large, or that the real one lacks, and can choose the wrong order."], "caution": "The crystal's structure or ground state is in some doubt; see the notes after the results.", "values": {"log_moment_slope_with_log_volume": 0.55, "hydrostatic_bulk_modulus_GPa": 148}, "structure": {"cell": {"a": 3.787, "c": 7.623}, "sites": [["Mn", "2a", 0, 0, 0], ["Ru", "2b", 0, 0, 0.5], ["Zn", "4d", 0, 0.5, 0.25]], "relaxed_in": "r²SCAN", "starting_structure": "a calculated one from the Alexandria database"}, "ground_state": {"method": "r²SCAN", "program": "dft", "energy_above_hull_meV_per_atom": 0, "magnetic_order": "ferromagnetic"}, "notes_on_the_results": {"notes": ["With 2% less and more volume (steps of 0.02 in ln V), and the shape and atoms relaxed, in the same magnetic order, the pressure changes by +3.11 and −2.82 GPa, which is a bulk modulus of 148 GPa. Each 1% of volume changes a by 0.32% and c by 0.36%.", "The integral of the spin density's size, which is 1.27 μB per atom, changes by −1.11% when squeezed and by +1.10% when stretched, so d ln m/d ln V is 0.55. The net moment changes by −0.042 and +0.040 μB per formula unit.", "The remaining notes are on the crystal's structure and ground state.", "The ground state leaves out spin–orbit coupling, which is strong on Ru, and can change or remove the moments, and with them the order and any gap."]}, "run_times": {"this_property": ["r²SCAN relaxation in a fixed cell, 5 runs (4 atoms, 3,888 k-points, spin-polarised, 1 step): 11 to 13 s each on 16 vCPUs (AMD EPYC), summing to 59 s."]}}